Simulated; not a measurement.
{"formula": "RbLiUTe3", "space_group": "P2_1/m", "property": "magnetic ground state among collinear orders", "method": {"name": "r²SCAN+rVV10", "program": "dft", "known_error": "On compounds of Ce, Yb and the actinides in our tests, it told rightly whether a magnet has a net moment or is an antiferromagnet in 29 of 41, and gave moments to 30 of 43 that have no magnetic order. Its competing phases and elements may have used any of our builds. Put on one zero, their energies agreed within 0.13 meV per atom in nine of ten, but about one magnetic run in fifty ended in another state."}, "notes": ["The moments are spins alone, and a site's is that within a sphere whose radius is about 0.4 of its atom's shortest bond.", "A label such as Te1 counts that element's sites, in the structure's order.", "The values with spin–orbit coupling rest on a further run, with no atom moved and the spins started along c. All the others leave it out. A small change in an actinide's spin doesn't show that the coupling matters little.", "A partly filled 5f shell has several states in r²SCAN, and a calculation can end in one that is up to 0.1 eV per atom above the lowest, with another gap and another ranking of the magnetic orders. In our tests, r²SCAN's volumes for metals with moments on uranium ran from 4% too small to 7% too large.", "The moments on uranium are the spins alone, without the orbital moment, which opposes the spin and is usually as large or larger. The real moments on uranium, and their order, may be quite different, and in many such metals they vanish.", "DFT can miss strong correlation in the 5f bands of uranium, so the real states at the Fermi level may be quite different.", "r²SCAN+rVV10 can give a metal moments that are too large, or that the real one lacks, and can choose the wrong order."], "caution": "Some of these results are doubtful; see the notes after them.", "values": {"magnetic_order": "antiferromagnetic", "kind_of_order_is_decided_in_this_method": false, "net_moment_μB_per_formula_unit": 0.0, "site_moments_μB": {"U": [2.19, -2.19], "Te1": [0.07, -0.07], "Te2": [0.12, -0.12], "Te3": [0.06, -0.06]}, "with_spin_orbit": {"sizes_of_spin_moments_μB": {"U": 2.05}}, "without_it_on_the_same_k_points": {"sizes_of_spin_moments_μB": {"U": 2.2}}, "list_of_orders": [{"order": "the ground state's order (spins opposed in none of the U–U pairs at 4.51 Å, none at 4.57 Å, all at 8.05 Å and all at 8.21 Å)", "energy_meV_per_magnetic_atom": -0.6}, {"order": "spins opposed in none of the U–U pairs at 4.51 Å, none at 4.57 Å, all at 8.05 Å and none at 8.21 Å", "energy_meV_per_magnetic_atom": -0.5}, {"order": "spins opposed in none of the U–U pairs at 4.51 Å, none at 4.57 Å, none at 8.05 Å and all at 8.21 Å", "energy_meV_per_magnetic_atom": -0.3}, {"order": "parallel spins", "energy_meV_per_magnetic_atom": 0}, {"order": "spins opposed in all of the U–U pairs at 4.51 Å, half at 4.57 Å, half at 8.05 Å and half at 8.21 Å", "energy_meV_per_magnetic_atom": 9.6}]}, "structure": {"cell": {"a": 9.684, "b": 4.517, "c": 10.323, "beta": 107.57}, "sites": [["Rb", "2e", 0.2103, 0.25, 0.2575], ["Li", "2e", 0.0802, 0.25, 0.5959], ["U", "2e", 0.6824, 0.25, 0.1538], ["Te", "2e", 0.1145, 0.25, 0.8734], ["Te", "2e", 0.5371, 0.25, 0.841], ["Te", "2e", 0.7828, 0.25, 0.4567]], "relaxed_in": "r²SCAN+rVV10", "starting_structure": "a calculated one from the Alexandria database"}, "ground_state": {"method": "r²SCAN+rVV10", "program": "dft", "energy_above_hull_meV_per_atom": 27}, "notes_on_the_results": {"notes": ["By their coarse meshes of k-points, the list's energies can be several meV off.", "Another structure of this formula, one from OQMD in space group Cmcm, lies 22 meV per atom below the crystal.", "The magnetic order is undecided, since the lowest states are too close to rank with confidence. One of them has a net moment of 2.0 μB per formula unit, and the values are for another. Spins are parallel out to 7.85 Å, and opposed in all of the U–U pairs at 8.05 Å and in all at 8.22 Å. The spins form (100) layers 3.4 to 5.9 Å apart, two up and two down.", "This is the lowest state found from 11 collinear starts. The list's distances and energies, per U, are from rougher runs with fewer k-points, on the structure relaxed from parallel spins. With the two compared states relaxed and with the full k-points, this state lies 0.4 meV per U below parallel spins. The list leaves out further states, from +6.0 up."]}}